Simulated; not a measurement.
{"material": "amorphous W₆₁Si₁₇Zr₁₃Ti₉", "family": "amorphous metals", "design": {"base": "W", "second": "Si", "second_percent": 17, "third": "Ti", "third_percent": 9, "fourth": "Zr", "fourth_percent": 13}, "nominal_atomic_percent": {"Si": 17.0, "Ti": 9.0, "W": 61.0, "Zr": 13.0}, "method": "One cell of this glass, which learned potentials quenched from the melt and DFT then relaxed. One cell's values scatter about the glass's. So fast a quench leaves more disorder than a real glass has, and the composition may really crystallise or unmix. VASP then calculated the cells in r²SCAN at one k-point, without spin. A cell counts as relaxed if no force is over 0.15 eV/Å. For the moduli, our DFT code relaxed the atoms of this cell further, to a tolerance of 0.01 eV/Å, in r²SCAN at one k-point, at VASP's volume and with spin treated as in VASP. No atom moved by more than 0.02 Å. Our DFT code then relaxed the atoms again under each of six strains, at ±1%. A cell gives no moduli if an atom then moves by over 0.15 Å. One k-point is coarse for a metal, so a finer mesh could move the moduli either way. The moduli are Voigt's averages, an upper bound. Neighbours are counted within the mean of their solid-angle shells, and their means are over the atoms. The mean bond length is over all those pairs. The check against measurements used each kind of bond's median instead, and not this mean. The formation energy is from the elements' crystals and molecules, whose runs had their own cutoff and k-meshes, with no correction.", "check_against_measurements": {"summary": "Against measurements on amorphous metals, this method's mean error, and its root-mean-square error in a change, were: density 3% high and 9% (31 cases); Young's modulus 9% low and 17% (58 cases, and 2 with no value). Over amorphous materials of all sorts, they were 1% high and 2% for 50 bond lengths, and 1% high and 13% for 53 coordination numbers. No formation energy or thermal conductivity was compared. Magnetisations were compared almost only for alloys rich in Fe, Co and Ni. The spins start parallel, so a dilute alloy can keep a moment here and really be no ferromagnet, as Co₄₅Y₅₅ did, with 0.12 T. Moduli for which DFT relaxed the atoms under strain, as here, weren't compared with measurements. In those that were, a learned potential proposed how the atoms shift, which relaxes them less fully, and so gives stiffer values. So this record's method is probably further below measured moduli, on average, than that comparison shows.", "properties": {"density": {"bar": "missed, with an error in a change of 9%, against a bar of 5.5% and 80% for predicting no change", "least_change_taken_as_resolved": "10%"}, "Young's modulus": {"bar": "unchecked", "least_change_taken_as_resolved": "22%"}}}, "atoms_in_the_cell": {"Si": 17, "Ti": 9, "W": 61, "Zr": 13}, "density_g_per_cm3": 13.278, "youngs_modulus_gpa": 156.402, "mean_coordination": 12.48, "mean_bond_length_angstrom": 2.917, "formation_energy_ev_per_atom": 0.088, "bulk_modulus_gpa": 202.808, "shear_modulus_gpa": 57.02, "failures": [], "structure_from_the_learned_potential": {"cubic_cell_side_angstrom": 11.864, "positions_angstrom": {"Si": [[11.031, 2.256, 10.312], [8.192, 2.726, 2.183], [3.774, 6.482, 2.255], [6.251, 7.639, 9.724], [8.926, 10.112, 11.827], [6.042, 6.496, 4.321], [2.831, 11.041, 8.31], [0.96, 8.323, 10.812], [2.136, 4.4, 4.662], [8.886, 8.344, 7.026], [6.195, 2.389, 6.158], [6.312, 0.629, 2.234], [3.35, 8.553, 3.901], [0.985, 4.291, 1.774], [11.848, 8.93, 3.019], [2.015, 3.717, 6.923], [9.832, 6.205, 10.86]], "Ti": [[4.94, 4.524, 5.6], [6.019, 8.193, 2.434], [3.585, 7.582, 10.001], [9.312, 9.093, 2.42], [11.187, 1.883, 1.07], [7.058, 0.252, 11.378], [1.76, 0.067, 1.437], [1.405, 6.494, 3.419], [5.003, 6.676, 11.851]], "W": [[0.012, 6.183, 9.423], [7.558, 10.601, 3.798], [9.878, 5.655, 6.954], [10.963, 1.107, 8.153], [11.651, 3.749, 8.11], [8.643, 2.381, 11.413], [3.857, 1.401, 10.04], [9.757, 0.183, 5.793], [5.272, 5.545, 8.797], [7.745, 9.761, 9.547], [5.557, 11.254, 9.506], [4.241, 4.187, 10.832], [8.494, 6.482, 2.679], [1.746, 3.42, 9.829], [7.289, 4.156, 7.675], [8.102, 8.011, 4.672], [1.8, 1.391, 7.957], [4.296, 0.034, 0.363], [7.129, 5.076, 10.729], [10.275, 8.693, 10.197], [9.83, 10.473, 7.966], [6.352, 2.742, 9.818], [10.634, 6.946, 4.379], [2.556, 5.472, 8.587], [9.966, 0.026, 10.487], [2.407, 2.547, 0.503], [1.141, 8.491, 5.271], [5.62, 9.03, 5.063], [2.711, 10.285, 10.643], [5.202, 9.309, 11.301], [5.447, 0.124, 4.829], [9.009, 0.24, 1.666], [11.425, 4.242, 5.182], [5.755, 2.734, 3.583], [1.076, 2.221, 3.282], [7.852, 1.327, 4.416], [4.841, 9.239, 8.067], [7.393, 10.365, 6.591], [5.475, 2.505, 0.623], [8.938, 4.7, 0.755], [10.943, 11.551, 3.201], [4.519, 10.529, 2.769], [3.738, 1.241, 2.669], [10.317, 9.591, 5.163], [11.222, 8.131, 7.508], [3.455, 3.984, 2.565], [0.243, 1.658, 5.781], [0.609, 10.868, 6.646], [9.408, 2.819, 6.565], [3.499, 10.242, 5.986], [10.614, 4.535, 2.691], [9.334, 4.074, 9.383], [4.26, 3.148, 7.987], [8.532, 6.724, 8.93], [1.245, 0.712, 10.734], [11.43, 4.311, 11.451], [6.799, 10.222, 1.225], [10.243, 2.194, 3.807], [0.328, 10.508, 9.29], [0.843, 6.117, 6.475], [4.814, 0.545, 7.389]], "Zr": [[3.666, 7.05, 6.187], [1.746, 11.062, 4.014], [6.663, 7.004, 6.891], [2.6, 8.762, 1.234], [7.864, 7.62, 0.082], [7.981, 0.95, 8.343], [11.598, 10.347, 0.507], [8.145, 4.518, 4.644], [3.309, 1.949, 5.338], [11.296, 7.014, 1.063], [1.948, 8.489, 8.085], [2.114, 5.781, 11.803], [6.158, 5.021, 1.934]]}}, "structure_relaxed_by_dft": {"cubic_cell_side_angstrom": 11.851, "positions_angstrom": {"Si": [[11.026, 2.231, 10.282], [8.097, 2.766, 2.191], [3.735, 6.487, 2.28], [6.271, 7.575, 9.734], [8.904, 10.089, 11.822], [5.991, 6.47, 4.402], [2.849, 11.019, 8.411], [0.928, 8.296, 10.832], [2.137, 4.392, 4.649], [8.888, 8.283, 7.044], [6.109, 2.445, 6.083], [6.337, 0.638, 2.198], [3.333, 8.622, 3.921], [1.011, 4.244, 1.755], [11.81, 8.965, 2.994], [2.071, 3.708, 6.927], [9.842, 6.175, 10.861]], "Ti": [[4.775, 4.58, 5.806], [5.896, 8.157, 2.496], [3.593, 7.597, 10.061], [9.243, 9.084, 2.444], [11.259, 1.877, 1.037], [7.084, 0.21, 11.289], [1.846, 0.056, 1.288], [1.39, 6.453, 3.397], [4.992, 6.692, 0.01]], "W": [[0.03, 6.164, 9.421], [7.518, 10.59, 3.784], [9.913, 5.623, 6.951], [10.902, 1.11, 8.096], [11.659, 3.737, 8.111], [8.698, 2.333, 11.427], [3.854, 1.36, 10.039], [9.766, 0.173, 5.75], [5.255, 5.515, 8.79], [7.719, 9.711, 9.504], [5.553, 11.227, 9.459], [4.221, 4.156, 10.827], [8.495, 6.458, 2.718], [1.761, 3.373, 9.824], [7.284, 4.118, 7.669], [8.054, 8.005, 4.704], [1.812, 1.34, 7.857], [4.43, 11.831, 0.356], [7.114, 5.079, 10.768], [10.211, 8.67, 10.155], [9.832, 10.455, 7.937], [6.389, 2.743, 9.844], [10.641, 6.906, 4.36], [2.613, 5.447, 8.582], [9.916, 11.849, 10.418], [2.474, 2.547, 0.477], [1.117, 8.515, 5.242], [5.613, 9.105, 5.133], [2.608, 10.345, 10.752], [5.26, 9.295, 11.271], [5.508, 0.174, 4.771], [9.005, 0.264, 1.705], [11.412, 4.269, 5.158], [5.699, 2.799, 3.523], [1.094, 2.167, 3.245], [7.875, 1.344, 4.402], [4.786, 9.174, 8.107], [7.435, 10.33, 6.669], [5.649, 2.569, 0.598], [8.905, 4.683, 0.762], [10.984, 11.586, 3.178], [4.514, 10.554, 2.772], [3.767, 1.256, 2.604], [10.233, 9.531, 5.173], [11.227, 8.083, 7.485], [3.459, 3.999, 2.561], [0.223, 1.667, 5.731], [0.61, 10.835, 6.626], [9.441, 2.81, 6.539], [3.434, 10.295, 6.026], [10.644, 4.578, 2.666], [9.316, 4.046, 9.372], [4.297, 3.06, 8.029], [8.53, 6.662, 8.951], [1.214, 0.685, 10.589], [11.444, 4.276, 11.43], [6.804, 10.186, 1.264], [10.205, 2.255, 3.751], [0.307, 10.441, 9.224], [0.88, 6.112, 6.473], [4.74, 0.512, 7.314]], "Zr": [[3.697, 7.114, 6.167], [1.746, 11.097, 3.946], [6.654, 6.988, 6.939], [2.628, 8.765, 1.265], [7.841, 7.573, 0.127], [7.894, 0.95, 8.239], [11.551, 10.374, 0.48], [8.066, 4.508, 4.683], [3.306, 1.974, 5.285], [11.221, 7.059, 1.072], [1.955, 8.449, 8.075], [2.091, 5.806, 11.802], [6.139, 5.108, 1.945]]}}, "run_times": ["melt and quench on the learned potential PET-MAD-S 1.6, 6 runs (100 atoms): 3,645 to 4,302 s each on 4 vCPUs (AMD EPYC, Intel Xeon).", "tight r²SCAN relaxation in our DFT code, 6 runs (100 atoms): 29 to 112 s each on 16 vCPUs (AMD EPYC, Intel Xeon).", "r²SCAN relaxations in our DFT code at a strain of each sign, 18 runs (100 atoms): 49 to 249 s each on 16 vCPUs (AMD EPYC, Intel Xeon)."]}